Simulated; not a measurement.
{"formula": "C13H21BrN2O", "space_group": "P-1", "property": "band gap", "method": {"name": "HSE06, without phonons or spin–orbit coupling, but for the values that name the coupling", "program": "dft", "known_error": "In our tests on crystals of molecules or rare-gas atoms, HSE06's gap was 2 to 4.6 eV narrower than our G₀W₀'s and 3.8 narrower than one measured band gap, though 0.3 above one edge of absorption."}, "notes": ["HSE06's band edges were sought on its k-mesh, at points where the ground state's bands lie at or near their edges, and where its own levels pointed to a narrower gap. So a place that symmetry doesn't fix is usually taken from those bands, and is only rough.", "Coordinates of k are in the reciprocal axes of the conventional cell."], "values": {"band_gap_eV": 4.64, "gap_type": "indirect", "valence_top_at": "zone-boundary point k = (0.5, 0.5, 0.5)", "conduction_bottom_at": "zone-boundary point k = (0, 0.5, 0.5)", "least_direct_gap_eV": 4.67, "least_direct_gap_at": "near k = (0.17, 0.56, 0.33)", "band_gap_with_spin_orbit_eV": 4.56}, "structure": {"cell": {"a": 8.731, "b": 8.888, "c": 9.681, "alpha": 76.81, "beta": 67.11, "gamma": 83.55}, "sites": [["C", "2i", 0.0131, 0.166, 0.3227], ["C", "2i", 0.0295, 0.8007, 0.8051], ["C", "2i", 0.0822, 0.5823, 0.1299], ["C", "2i", 0.1027, 0.8192, 0.5322], ["C", "2i", 0.1516, 0.8642, 0.0815], ["C", "2i", 0.1934, 0.7537, 0.7817], ["C", "2i", 0.2132, 0.7051, 0.0467], ["C", "2i", 0.2668, 0.7733, 0.5077], ["C", "2i", 0.2578, 0.4174, 0.4138], ["C", "2i", 0.3096, 0.7419, 0.6355], ["C", "2i", 0.3162, 0.1617, 0.566], ["C", "2i", 0.3807, 0.3212, 0.4756], ["C", "2i", 0.4355, 0.6785, 0.7988], ["H", "2i", 0.0299, 0.3874, 0.8961], ["H", "2i", 0.0303, 0.8942, 0.0736], ["H", "2i", 0.0462, 0.5711, 0.253], ["H", "2i", 0.0633, 0.1917, 0.0832], ["H", "2i", 0.0628, 0.8465, 0.4362], ["H", "2i", 0.1396, 0.127, 0.3086], ["H", "2i", 0.1389, 0.8646, 0.1981], ["H", "2i", 0.1317, 0.4707, 0.1004], ["H", "2i", 0.1479, 0.443, 0.5096], ["H", "2i", 0.2023, 0.1749, 0.6638], ["H", "2i", 0.2395, 0.9533, 0.0048], ["H", "2i", 0.2178, 0.3543, 0.3497], ["H", "2i", 0.322, 0.6718, 0.0776], ["H", "2i", 0.2903, 0.0986, 0.4933], ["H", "2i", 0.3111, 0.5265, 0.3404], ["H", "2i", 0.3569, 0.7642, 0.3949], ["H", "2i", 0.411, 0.1078, 0.1017], ["H", "2i", 0.4055, 0.0943, 0.6105], ["H", "2i", 0.4095, 0.3816, 0.549], ["H", "2i", 0.4737, 0.951, 0.1713], ["H", "2i", 0.4712, 0.3556, 0.1521], ["O", "2i", 0.4195, 0.0485, 0.1966], ["N", "2i", 0.2782, 0.7118, 0.8803], ["N", "2i", 0.4599, 0.6953, 0.6516], ["Br", "2i", 0.3904, 0.2894, 0.8862]], "relaxed_in": "r²SCAN+rVV10", "starting_structure": "a measured one from the Crystallography Open Database"}, "ground_state": {"method": "r²SCAN+rVV10", "program": "dft", "energy_above_hull_meV_per_atom": 110, "band_gap_eV": 3.8, "magnetic_order": "none"}, "notes_on_the_results": {"notes": ["The gap with spin–orbit coupling is HSE06's, less the 0.08 eV that the coupling takes from the gap in r²SCAN on this structure.", "The remaining notes are on the crystal's structure and ground state.", "Its volume ends 6% smaller than in the measured structure from which it began. The calculation leaves out thermal and zero-point expansion."]}, "run_times": {"this_property": ["HSE06 single point with band energies (76 atoms, 12 k-points, bands at 7 k-points): 70 s on 32 vCPUs (Intel Xeon).", "r²SCAN single point, 2 runs (76 atoms): 12 s (18 k-points) and 33 s (75 k-points) on 16 vCPUs (Intel Xeon).", "r²SCAN single point with band energies, 2 runs (76 atoms, 18 k-points): 40 s (bands at 45 k-points) and 75 s (bands at 78 k-points) on 16 vCPUs (Intel Xeon).", "r²SCAN+SOC single point with band energies (76 atoms, 18 k-points, with a search for the band edges over many further k-points): 48 s on 16 vCPUs (Intel Xeon).", "Together these used 93 vCPU-minutes.", "Of these, the runs added for a study of the band edges with spin–orbit coupling (methods run: r²SCAN, r²SCAN+SOC) used 55 vCPU-minutes.", "A calculation may also rest on runs that weren't added for it."]}}